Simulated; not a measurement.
{"formula": "YCuSnTe3", "space_group": "Pnma", "property": "orbital make-up of the electronic states", "method": {"name": "r²SCAN+rVV10, with Löwdin's projections of the states", "program": "our DFT code", "known_error": "In our tests on 61 crystals, our DFT code and VASP agreed within 0.05 eV on a centre and 1 point on a share nine times in ten, but another choice of orbitals often changes a share by 10 to 60% of itself, and typically moves a centre by 0.1 eV, or by 0.3 for an early metal's d and 0.7 for a metal's p."}, "notes": ["Our DFT code projects the states on free atoms' orbitals, made orthogonal by Löwdin's method, and our own script averages over energy, so counts and shares are approximate.", "A shell's centre is the mean energy of the middle 80% of its filled states, over all its element's atoms, and its marks are the means around their 10% and 90% points. Its count includes its share of the bonds, so a formally empty shell has one too.", "Energies are from the valence-band top, and states are counted down to −12 eV, or −17 for Y 4d, Sn 5s, Sn 5p, Te 5s and Te 5p. A shell may have gaps between its marks, so its centre is a mean and needn't be a level. Weight in a distant band can pull a mark far out, and the centre too.", "The shares of the highest filled and the lowest empty state are means over any states that are degenerate with them. Those within 0.3 eV can differ, since a flatter band nearby can outweigh that state.", "The rest of the states lies in shells that aren't named, such as most elements' outer s, or in no orbital, as between the atoms. Most metals' empty p shells aren't projected on, so their neighbours' counts and shares take in part of that weight.", "The d shell of Y is wide enough to take in part of the neighbours' states, so its weight in the filled states can be too high.", "These states are calculated without spin–orbit coupling, which would split Sn 5p and Te 5p.", "The remaining notes are on the crystal's structure and ground state.", "r²SCAN+rVV10 puts Cu's and Ag's filled d levels too high, so such a compound's gap is typically 0.6 to 1.1 eV too narrow, and can close.", "With spin–orbit coupling a gap in r²SCAN+rVV10 is usually too narrow, so it needn't be nearer the real one than the gap without."], "caution": "The crystal's structure or ground state is in some doubt; see the notes after the results.", "values": {"filled_shells": {"Y 4d": {"electrons_per_atom": 2.0, "centre_eV": null, "lower_mark_eV": null, "upper_mark_eV": -0.9}, "Cu 3d": {"electrons_per_atom": 9.8, "centre_eV": -2.28, "lower_mark_eV": -3.3, "upper_mark_eV": -1.1}, "Sn 5s": {"electrons_per_atom": 1.9, "centre_eV": -6.26, "lower_mark_eV": -8.7, "upper_mark_eV": -1.6}, "Sn 5p": {"electrons_per_atom": 1.7, "centre_eV": null, "lower_mark_eV": null, "upper_mark_eV": -1.4}, "Te 5s": {"electrons_per_atom": 1.8, "centre_eV": -11.19, "lower_mark_eV": -11.9, "upper_mark_eV": -8.2}, "Te 5p": {"electrons_per_atom": 4.6, "centre_eV": -2.65, "lower_mark_eV": -4.9, "upper_mark_eV": -0.8}}, "shares_within_0.3_eV_of_the_valence_band_top_percent": {"Te 5p": 64, "Cu 3d": 19, "Sn 5s": 5, "Y 4d": 5, "Sn 5p": 3, "Te 5s": 1, "the rest": 3}, "shares_within_0.3_eV_of_the_conduction_band_bottom_percent": {"Sn 5p": 46, "Y 4d": 28, "Te 5p": 11, "Cu 3d": 2, "Te 5s": 1, "the rest": 13}, "shares_of_the_highest_filled_state_percent": {"Te 5p": 73, "Cu 3d": 25, "Y 4d": 1, "the rest": 2}, "shares_of_the_lowest_empty_state_percent": {"Sn 5p": 46, "Y 4d": 25, "Te 5p": 12, "Cu 3d": 2, "the rest": 16}}, "structure": {"cell": {"a": 11.144, "b": 4.245, "c": 14.332}, "sites": [["Y", "4c", 0.0266, 0.25, 0.2397], ["Cu", "4c", 0.2395, 0.25, 0.7244], ["Sn", "4c", 0.292, 0.25, 0.0022], ["Te", "4c", 0.0469, 0.25, 0.6119], ["Te", "4c", 0.2695, 0.25, 0.336], ["Te", "4c", 0.4059, 0.25, 0.5992]], "relaxed_in": "r²SCAN+rVV10", "starting_structure": "a calculated one from the Open Quantum Materials Database"}, "ground_state": {"method": "r²SCAN+rVV10", "program": "our DFT code", "energy_above_hull_meV_per_atom": 46, "magnetic_order": "none"}, "notes_on_the_results": {"notes": ["Part of Y 4d lies far down, among the s bands, which pull its lower mark down to −9.4 eV, and can pull its centre too, which comes out at −2.95 eV, so neither is given as a value.", "Part of Sn 5p lies far down, among the s bands, which pull its lower mark down to −10.6 eV, and can pull its centre too, which comes out at −4.05 eV, so neither is given as a value.", "The remaining notes are on the crystal's structure and ground state.", "The ground state's band edges weren't searched for again with spin–orbit coupling, so its gap with that may be too wide."]}, "run_times": {"this_property": ["Our DFT code, r²SCAN+rVV10 single point with density of states (24 atoms, 63 k-points, 260-point k-mesh for the density of states): 2.7 min on 16 vCPUs (Intel Xeon)."]}}